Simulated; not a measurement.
{"title": "As in place of Si, by its depth in H-covered Si(001)-2×1, strained by +1.5% in its plane", "sort": "surface segregation", "process": "epitaxy on Si from the vapour, or its doping, pretreatment or contamination", "equation": "As (deep) + Si (shallow) → As (shallow) + Si (deep)", "surface": "H-covered Si(001)-2×1, strained by +1.5% in its plane: rows of dimers, eight to a cell. Each dangling bond bears H.", "series": [{"series": "surface segregation, as the strain changes (dopant: As; crystal: Si; face: (001)-2×1; cover: H)", "what_changes": "the strain", "here": "strained by +1.5% in its plane"}, {"series": "surface segregation, as the dopant changes (crystal: Si; face: (001)-2×1; cover: H; strain: strained by +1.5% in its plane)", "what_changes": "the dopant", "here": "As"}, {"series": "surface segregation, as the cover changes (dopant: As; crystal: Si; face: (001)-2×1; strain: strained by +1.5% in its plane)", "what_changes": "the cover", "here": "H"}], "method": {"slab": "The slab has 14 atomic layers, and was built, before its strain, at the bulk's r²SCAN+rVV10 lattice constants. Its lowest two layers are held, as is the underside's ending of H. The top's reconstruction and cover were chosen, and weren't tested against others. The dopant was relaxed from the lattice's sites. No other form, such as an interstitial, was searched for. For this record DFT relaxed all but the 64 held atoms of the slab's 272 (Si₂₂₃AsH₄₈), in a periodic cell of 15.61 by 15.61 Å at 90° (2.44 nm²) that is 32.5 Å high.", "dft": "Plane-wave PAW DFT in our DFT code, with a cutoff of 510 eV (around which the plane waves fade out), the single k-point (0.25, 0.25), Gaussian smearing of 0.02 eV and a dipole correction. Each gas is one molecule in a box, at the same cutoff. Structures were converged on r²SCAN+rVV10's own forces, to 0.03 eV/Å unless a doubt says otherwise, by our optimiser, in which a learned potential only chooses the next point. Each energy is then a single point with a search for lower electronic states, magnetic ones included. The values in HSE06-D3(BJ), rev-vdW-DF2, RPBE and ωB97M-V are such single points on r²SCAN+rVV10's structures, and not those methods' own minima or saddles. RPBE has no dispersion term, so can put a state that dispersion binds, as it does a large adsorbed molecule, far too high.", "search": "Each slab was relaxed by DFT from the built lattice, with no search for rebuilt forms, so a lower form may exist."}, "known_errors": ["This sort of step missed our check against measurements. Against 6 measured segregation enthalpies on Si(001) and Ge(001), r²SCAN+rVV10 was off by 0.29 eV on average (53% of their mean size), and too low in 4. On the same structures the error was 0.30 eV (53%) in HSE06-D3(BJ), 0.26 eV (47%) in rev-vdW-DF2, 0.28 eV (51%) in RPBE. Of 9 differences over 0.3 eV between those cases, r²SCAN+rVV10 had the right sign in 8, and was off by 0.39 eV (72%) on average. The references are all one laboratory's, from growth that may not have reached equilibrium, and no compound was checked.", "On our structures, mostly of non-metals, VASP's single points repeated 133 of r²SCAN+rVV10's barriers to 0.008 eV on average (1% of their mean size), and 159 reaction energies to 0.012 eV (1%). A finer k-mesh moved such values by under 0.01 eV on average (under 1%), and by 0.17 eV at most.", "Segregation energies can depend more on the k-mesh than that average, where the dopant gives a carrier. A dopant can also give its carrier to the surface's own states, and its energy then needn't have levelled off by the deep reference's layer.", "Energies are electronic ones, extrapolated to no smearing, with no zero-point, thermal or entropy terms and no spin–orbit coupling. They hold for this slab and coverage, and the slab's size wasn't varied for this case."], "values": [{"quantity": "segregation energy to the top atomic layer", "definition": "The neutral slab's energy with the As atom there, less that with it in the ninth atomic layer, so it's negative where the shallower site is favoured. There is one As atom to 244 Å² of the face, so neither state is the dilute bulk's. In a covered site the As atom starts bonded to that site's H.", "eV": {"r²SCAN+rVV10": 0.28, "HSE06-D3(BJ)": 0.27, "rev-vdW-DF2": 0.28, "RPBE": 0.27}, "agreement": "The slab's 3 methods with dispersion agree on the sign, and span 0.01 eV, or 4% of r²SCAN+rVV10's value. RPBE, without dispersion, has the same sign as r²SCAN+rVV10."}, {"quantity": "segregation energy to the second atomic layer", "definition": "As for the value before, at this site.", "eV": {"r²SCAN+rVV10": -0.05, "HSE06-D3(BJ)": -0.04, "rev-vdW-DF2": -0.05, "RPBE": -0.05}, "agreement": "The slab's 3 methods with dispersion agree on the sign, and span 0.01 eV. RPBE, without dispersion, has the same sign as r²SCAN+rVV10."}, {"quantity": "segregation energy to the third atomic layer (between the dimer rows)", "definition": "As for the value before, at this site.", "eV": {"r²SCAN+rVV10": 0.12, "HSE06-D3(BJ)": 0.17, "rev-vdW-DF2": 0.08, "RPBE": 0.04}, "agreement": "The slab's 3 methods with dispersion agree on the sign, and span 0.09 eV, or 75% of r²SCAN+rVV10's value. RPBE, without dispersion, has the same sign as r²SCAN+rVV10."}, {"quantity": "segregation energy to the third atomic layer (under a dimer row)", "definition": "As for the value before, at this site.", "eV": {"r²SCAN+rVV10": -0.11, "HSE06-D3(BJ)": -0.12, "rev-vdW-DF2": -0.09, "RPBE": -0.08}, "agreement": "The slab's 3 methods with dispersion agree on the sign, and span 0.03 eV, or 27% of r²SCAN+rVV10's value. RPBE, without dispersion, has the same sign as r²SCAN+rVV10."}, {"quantity": "segregation energy to the fourth atomic layer (between the dimer rows)", "definition": "As for the value before, at this site.", "eV": {"r²SCAN+rVV10": 0.09, "HSE06-D3(BJ)": 0.1, "rev-vdW-DF2": 0.08, "RPBE": 0.08}, "agreement": "The slab's 3 methods with dispersion agree on the sign, and span 0.02 eV. RPBE, without dispersion, has the same sign as r²SCAN+rVV10."}, {"quantity": "segregation energy to the fourth atomic layer (under a dimer row)", "definition": "As for the value before, at this site.", "eV": {"r²SCAN+rVV10": -0.03, "HSE06-D3(BJ)": -0.06, "rev-vdW-DF2": 0.0, "RPBE": 0.01}, "agreement": "The slab's 3 methods with dispersion span 0.06 eV."}, {"quantity": "segregation energy to the sixth atomic layer", "definition": "As for the value before, at this site.", "eV": {"r²SCAN+rVV10": -0.01, "HSE06-D3(BJ)": -0.01, "rev-vdW-DF2": 0.0, "RPBE": 0.01}, "agreement": "The slab's 3 methods with dispersion span 0.01 eV."}, {"quantity": "segregation energy to the top atomic layer, with that site's H gone to the gas as ½ H₂", "definition": "The energy of the slab with a bare As atom in its top layer and of half a H₂ molecule, less that of the wholly covered slab with the As atom in the ninth atomic layer.", "eV": {"r²SCAN+rVV10": -0.81, "HSE06-D3(BJ)": -0.77, "rev-vdW-DF2": -0.86, "RPBE": -1.05}, "agreement": "The slab's 3 methods with dispersion agree on the sign, and span 0.09 eV, or 11% of r²SCAN+rVV10's value. RPBE, without dispersion, has the same sign as r²SCAN+rVV10."}], "notes": ["HSE06-D3(BJ)'s values are less sure, since the program warned of the state “As in the top atomic layer”, the state “As in the second atomic layer”, the state “As in the third atomic layer (between the dimer rows)”, the state “As in the third atomic layer (under a dimer row)”, the state “As in the fourth atomic layer (between the dimer rows)”, the state “As in the fourth atomic layer (under a dimer row)”, the state “As in the sixth atomic layer” and the state “As in the ninth atomic layer” (gap may close)."], "states": {"about": "All of these are r²SCAN+rVV10's, unless a key names another method. An atom's number is its place in the cell, and a bonded neighbour is any atom within about 1.3 times the sum of the covalent radii, which at a saddle can be a mere contact. Bader's charges are left out where their basins were doubtful, and on a slab with covalent bonds between like atoms, where their signs can mislead. Löwdin's are on another scale, and are too positive by the electrons that their orbitals miss, as their mean shows. Atoms' moments are Hirshfeld's. A slab's gap and edges are those of the whole thin slab at its k-points, surface states and underside included, so they aren't the material's own. Those points omit Γ, so they can overstate even the slab's gap, and serve only to compare states. Where a molecule has no bound empty level, its LUMO is a state of its box. The dipole is the whole cell's, and is positive where its positive end is on top.", "each": [{"state": "As in the top atomic layer", "formula": "Si₂₂₃AsH₄₈", "forms_relaxed_by_dft": 1, "bonded_neighbours_Å": {"As11": "H271 1.51, Si23 2.43, Si27 2.43, Si12 2.45"}, "loewdin_charges_e": {"As11": 0.13, "mean of all atoms": 0.04}, "moments_muB": {"cell": 0.99}, "gap_eV": {"r²SCAN+rVV10": 0.08, "HSE06-D3(BJ)": 0.19}, "band_edges_from_the_vacuum_eV": {"HSE06-D3(BJ)": {"highest_filled": -3.59, "lowest_empty": -3.4}}, "dipole_e_Å": 0.46, "positions_Å": "As11 8.56 7.80 24.10; Si12 11.01 7.80 24.19; Si23 7.93 5.74 22.99; Si27 7.93 9.87 22.99; H271 8.08 7.80 25.53"}, {"state": "As in the second atomic layer", "formula": "Si₂₂₃AsH₄₈", "forms_relaxed_by_dft": 1, "bonded_neighbours_Å": {"As23": "Si39 2.41, Si11 2.43, Si7 2.44, Si38 2.48"}, "loewdin_charges_e": {"As23": 0.0, "mean of all atoms": 0.04}, "moments_muB": {"cell": 0.99}, "gap_eV": {"r²SCAN+rVV10": 0.08, "HSE06-D3(BJ)": 0.19}, "band_edges_from_the_vacuum_eV": {"HSE06-D3(BJ)": {"highest_filled": -3.67, "lowest_empty": -3.48}}, "dipole_e_Å": 0.34, "positions_Å": "Si7 8.59 3.84 24.24; Si11 8.59 7.87 24.24; As23 7.93 5.85 23.04; Si38 5.79 5.85 21.79; Si39 9.81 5.85 21.53"}, {"state": "As in the third atomic layer (between the dimer rows)", "formula": "Si₂₂₃AsH₄₈", "forms_relaxed_by_dft": 1, "bonded_neighbours_Å": {"As38": "Si54 2.48, Si58 2.48, Si22 2.48, Si23 2.48"}, "loewdin_charges_e": {"As38": 0.01, "mean of all atoms": 0.04}, "moments_muB": {"cell": 0.99}, "gap_eV": {"r²SCAN+rVV10": 0.08, "HSE06-D3(BJ)": 0.18}, "band_edges_from_the_vacuum_eV": {"HSE06-D3(BJ)": {"highest_filled": -3.7, "lowest_empty": -3.52}}, "dipole_e_Å": 0.3, "positions_Å": "Si22 3.70 5.85 23.09; Si23 8.01 5.85 23.10; As38 5.85 5.85 21.86; Si54 5.85 3.82 20.44; Si58 5.85 7.88 20.44"}, {"state": "As in the third atomic layer (under a dimer row)", "formula": "Si₂₂₃AsH₄₈", "forms_relaxed_by_dft": 1, "bonded_neighbours_Å": {"As39": "Si55 2.41, Si59 2.41, Si24 2.42, Si23 2.42"}, "loewdin_charges_e": {"As39": 0.03, "mean of all atoms": 0.04}, "moments_muB": {"cell": 0.99}, "gap_eV": {"r²SCAN+rVV10": 0.08, "HSE06-D3(BJ)": 0.19}, "band_edges_from_the_vacuum_eV": {"HSE06-D3(BJ)": {"highest_filled": -3.71, "lowest_empty": -3.53}}, "dipole_e_Å": 0.3, "positions_Å": "Si23 7.90 5.85 23.07; Si24 11.60 5.85 23.07; As39 9.75 5.85 21.52; Si55 9.75 3.82 20.23; Si59 9.75 7.88 20.23"}, {"state": "As in the fourth atomic layer (between the dimer rows)", "formula": "Si₂₂₃AsH₄₈", "forms_relaxed_by_dft": 1, "bonded_neighbours_Å": {"As58": "Si75 2.46, Si74 2.46, Si42 2.47, Si38 2.47"}, "loewdin_charges_e": {"As58": 0.02, "mean of all atoms": 0.04}, "moments_muB": {"cell": 0.88}, "gap_eV": {"r²SCAN+rVV10": 0.01, "HSE06-D3(BJ)": 0.11}, "band_edges_from_the_vacuum_eV": {"HSE06-D3(BJ)": {"highest_filled": -3.6, "lowest_empty": -3.5}}, "dipole_e_Å": 0.33, "positions_Å": "Si38 5.85 5.79 21.89; Si42 5.85 9.82 21.89; As58 5.85 7.80 20.47; Si74 3.89 7.80 18.98; Si75 7.81 7.80 18.98"}, {"state": "As in the fourth atomic layer (under a dimer row)", "formula": "Si₂₂₃AsH₄₈", "forms_relaxed_by_dft": 1, "bonded_neighbours_Å": {"As59": "Si39 2.40, Si43 2.40, Si75 2.41, Si76 2.41"}, "loewdin_charges_e": {"As59": 0.04, "mean of all atoms": 0.04}, "moments_muB": {"cell": 0.87}, "gap_eV": {"r²SCAN+rVV10": 0.04, "HSE06-D3(BJ)": 0.13}, "band_edges_from_the_vacuum_eV": {"HSE06-D3(BJ)": {"highest_filled": -3.65, "lowest_empty": -3.53}}, "dipole_e_Å": 0.28, "positions_Å": "Si39 9.75 5.80 21.59; Si43 9.75 9.81 21.58; As59 9.75 7.80 20.27; Si75 7.70 7.80 19.00; Si76 11.81 7.80 19.00"}, {"state": "As in the sixth atomic layer", "formula": "Si₂₂₃AsH₄₈", "forms_relaxed_by_dft": 1, "bonded_neighbours_Å": {"As87": "Si102 2.43, Si75 2.44, Si71 2.44, Si103 2.46"}, "loewdin_charges_e": {"As87": 0.02, "mean of all atoms": 0.04}, "moments_muB": {"cell": 0.94}, "gap_eV": {"r²SCAN+rVV10": 0.05, "HSE06-D3(BJ)": 0.14}, "band_edges_from_the_vacuum_eV": {"HSE06-D3(BJ)": {"highest_filled": -3.69, "lowest_empty": -3.55}}, "dipole_e_Å": 0.22, "positions_Å": "Si71 7.75 3.85 19.07; Si75 7.75 7.86 19.07; As87 7.76 5.85 17.68; Si102 5.78 5.85 16.29; Si103 9.83 5.85 16.35"}, {"state": "As in the ninth atomic layer", "formula": "Si₂₂₃AsH₄₈", "forms_relaxed_by_dft": 1, "bonded_neighbours_Å": {"As139": "Si122 2.44, Si151 2.44, Si155 2.44, Si123 2.45"}, "loewdin_charges_e": {"As139": 0.01, "mean of all atoms": 0.04}, "moments_muB": {"cell": 0.97}, "gap_eV": {"r²SCAN+rVV10": 0.06, "HSE06-D3(BJ)": 0.15}, "band_edges_from_the_vacuum_eV": {"HSE06-D3(BJ)": {"highest_filled": -3.73, "lowest_empty": -3.58}}, "dipole_e_Å": 0.1, "positions_Å": "Si122 5.78 7.80 15.02; Si123 9.83 7.80 15.07; As139 7.81 7.80 13.67; Si151 7.81 5.79 12.29; Si155 7.81 9.81 12.29"}, {"state": "As in the top atomic layer, without that site's H", "formula": "Si₂₂₃AsH₄₇", "forms_relaxed_by_dft": 1, "bonded_neighbours_Å": {"As11": "Si23 2.43, Si27 2.43, Si12 2.46"}, "loewdin_charges_e": {"As11": -0.14, "mean of all atoms": 0.04}, "gap_eV": {"r²SCAN+rVV10": 1.27, "HSE06-D3(BJ)": 1.7}, "band_edges_from_the_vacuum_eV": {"r²SCAN+rVV10": {"highest_filled": -5.05, "lowest_empty": -3.77}, "HSE06-D3(BJ)": {"highest_filled": -5.27, "lowest_empty": -3.57}}, "dipole_e_Å": 0.12, "positions_Å": "As11 8.44 7.80 24.49; Si12 10.88 7.80 24.25; Si23 7.96 5.90 23.06; Si27 7.96 9.71 23.06"}, {"state": "H₂ in the gas", "formula": "H₂", "bonded_neighbours_Å": {"H1": "H2 0.74"}, "loewdin_charges_e": {"H1": 0.04, "mean of all atoms": 0.04}, "homo_lumo_gap_eV": {"r²SCAN+rVV10": 10.91, "HSE06-D3(BJ)": 11.48}}]}, "run_times": ["a run of our DFT code that needed more memory, 10 runs (271 to 272 atoms): 270 to 3,849 s each on 16 vCPUs (AMD EPYC, AMD EPYC 9755, Intel Xeon).", "r²SCAN+rVV10 relaxation in our DFT code, with the learned potential PET-MAD choosing the steps, 8 runs (272 atoms): 227 to 551 s each on 32 vCPUs (AMD EPYC, Intel Xeon).", "r²SCAN+rVV10 single point in our DFT code, with a search for lower electronic states, 9 runs (271 to 272 atoms): 222 to 2,099 s each on 16 vCPUs (AMD EPYC, AMD EPYC 9755, Intel Xeon).", "r²SCAN+rVV10 relaxation in our DFT code, with the learned potential PET-MAD choosing the steps (271 atoms): 116 s on 16 vCPUs (AMD EPYC).", "r²SCAN+rVV10 relaxation of a molecule in our DFT code, with the learned potential PET-MAD choosing the steps (2 atoms): 15 s on 8 vCPUs (AMD EPYC).", "r²SCAN+rVV10 single point of a molecule in our DFT code, with a search for lower electronic states (2 atoms): 18 s on 8 vCPUs (AMD EPYC).", "rev-vdW-DF2 single point in our DFT code, with a search for lower electronic states, 9 runs (271 to 272 atoms): 216 to 702 s each on 16 vCPUs (AMD EPYC, AMD EPYC 9755, Intel Xeon, Intel Xeon Platinum 8488C).", "RPBE single point in our DFT code, with a search for lower electronic states, 9 runs (271 to 272 atoms): 186 to 650 s each on 16 vCPUs (AMD EPYC, Intel Xeon).", "HSE06-D3(BJ) single point in our DFT code, with a search for lower electronic states, 9 runs (271 to 272 atoms): 777 to 2,562 s each on 32 vCPUs (AMD EPYC, AMD EPYC 9755, Intel Xeon).", "a run of our DFT code that needed more memory (271 atoms): 3,880 s on 32 vCPUs (AMD EPYC 9755).", "ωB97M-V single point in our DFT code, with a search for lower electronic states (271 atoms): 3,810 s on 60 vCPUs (Intel Xeon).", "rev-vdW-DF2 single point of a molecule in our DFT code, with a search for lower electronic states (2 atoms): 9 s on 8 vCPUs (AMD EPYC).", "RPBE single point of a molecule in our DFT code, with a search for lower electronic states (2 atoms): 6 s on 8 vCPUs (AMD EPYC).", "HSE06-D3(BJ) single point of a molecule in our DFT code, with a search for lower electronic states (2 atoms): 9 s on 8 vCPUs (AMD EPYC).", "ωB97M-V single point of a molecule in our DFT code, with a search for lower electronic states (2 atoms): 22 s on 8 vCPUs (AMD EPYC)."]}